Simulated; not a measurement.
{"formula": "Ti4O3N", "space_group": "Pm-3m", "property": "vacancy", "of": {"defect": "N vacancy", "charge": 0}, "method": {"name": "r²SCAN supercell, relaxed in a fixed cell", "program": "dft", "known_error": "In 25 pure metals the vacancy's energy was 0.3 eV from the measured one on average and up to 1.1 eV off; no alloy or metallic compound was checked, and of magnetic compounds only two oxides, whose O vacancies were 0.3 and 0.9 eV too high."}, "notes": ["Those differ slightly, which adds to the error of any difference between the runs, and can by itself fail a check.", "The remaining notes are on the crystal's structure and ground state.", "Without a U, r²SCAN can turn an insulating oxide or halide with moments into a metal.", "r²SCAN can give a metal moments that are too large, or that the real one lacks, and can choose the wrong order."], "values": {"formation_energy_with_its_atom_put_in_its_element_eV": null, "element_as": null, "change_of_net_moment_muB": null}, "structure": {"cell": {"a": 4.262}, "sites": [["Ti", "1a", 0, 0, 0], ["Ti", "3c", 0, 0.5, 0.5], ["O", "3d", 0.5, 0, 0], ["N", "1b", 0.5, 0.5, 0.5]], "relaxed_in": "r²SCAN", "starting_structure": "an ordered model of a disordered alloy, made by putting other elements into a structure from the Materials Project or the Crystallography Open Database and relaxing it with the learned potential PET-OMat"}, "ground_state": {"method": "r²SCAN", "program": "dft", "energy_above_hull_meV_per_atom": 207, "magnetic_order": "ferrimagnetic"}, "notes_on_the_results": {"notes": ["Its energy isn't settled. The crystal itself has a lower form, into which the defect lets it relax. With the atom put back, the supercell of 72 atoms relaxes to 24 meV per atom under the crystal, or 1.72 eV in all. There Ti has moved furthest, by 0.28 Å, and to within 0.1 Å the space group is R-3. In a supercell of 72 atoms that repeats every 9.5 Å, the calculation gave 3.03 eV for the vacancy, against N₂ molecules. The vacancy is set against the supercell relaxed without it, which lies 1.72 eV under the undistorted crystal. The cell's net moment changed by +0.13 μB. A lone vacancy's energy in this crystal may be very different, so nothing here counts as a value. A learned potential (PET-OMat) finds the crystal itself ready to distort, as DFT does, so DFT started from the undistorted crystal. Other minima weren't looked for, and one may be lower."]}, "run_times": {"this_property": ["The learned potential PET-OMat, relaxations of a supercell with a vacancy (71 atoms, 1 defect position): 20 s on 16 vCPUs (AMD EPYC).", "r²SCAN relaxation in a fixed cell (71 atoms, 3×3×3 k-mesh, spin-polarised, 13 steps): 3.0 min on 16 vCPUs (AMD EPYC).", "r²SCAN single point, 3 runs: from 54 s (8 atoms, 1,944 k-points, spin-polarised) to 3.4 min (71 atoms, 6×6×6 k-mesh, spin-polarised) on 16 vCPUs (AMD EPYC), summing to 5.5 min.", "r²SCAN single point (8 atoms, 243 k-points, spin-polarised): 33 s on 4 vCPUs (AMD EPYC).", "r²SCAN relaxation in a fixed cell, 2 runs (72 atoms, 3×3×3 k-mesh, spin-polarised, 9 steps): 12 to 13 min each on 16 vCPUs (AMD EPYC).", "Together these used 9.0 vCPU-hours.", "Its runs, timed or not, include those on the perfect crystal, but not any shared ones behind its element's energy."]}}